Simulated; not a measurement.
{"subject": "Segregation of Zr to the coincidence interface of Ru(0001) with bcc Ta(110)", "series": ["Guests at the coincidence interface of Ru(0001) with bcc Ta(110), in which the guest changes", "Zr at the interfaces of Ru (hcp), in which the other material or the faces that meet changes"], "method": "Plane-wave PAW r²SCAN, at a cutoff of 450 eV, with no spin–orbit coupling, zero-point energy or entropy. The periodic cell has 124 sites and one guest for every 0.76 nm² of the interface, 8.1 Å from its images. Its size is fixed, and its second interface, whose atoms are held, is 15.1 Å away across the Ru. The learned potential PET-MAD proposed forms at the interface from 27 starts. r²SCAN relaxed 6 of those forms, mostly the likeliest to be lowest. The perfect crystal, in a cell of 96 sites, was searched likewise. The starts had the guest both on sites and in holes, and an atom that it replaces goes to the perfect crystal. A guest beside a vacancy wasn't tried, and a large one may lie lower there. Nor was it tried on the sites of the Ta or inside that, where it may lie lower. Relaxations ran to 0.015 eV/Å, looser than the program's default, on 5 k-points with a Gaussian smearing of 0.25 eV. Each energy is a single point on 31 k-points, at a smearing of 0.15 eV, with a search for lower electronic states, extrapolated to no smearing. In those the program solves a few k-points and interpolates to the rest, which isn't its default, and the search's trials take a coarser mesh. The other cells' meshes are about as dense. The other methods are such single points on r²SCAN's lowest structures, scaled to their own volume of Ru: PBEsol (360 eV, lengths × 0.9954) and RPBE (360 eV, lengths × 1.0116). Neighbours are an element's atoms up to 1.25 times as far as its nearest. A segregation energy is a form's energy less that of the guest's lowest form in the perfect crystal, so a negative one means that the interface binds it. Whether the guest would dissolve or precipitate isn't tested.", "known_errors": "In our tests on 6 cases at interfaces, twice the area moved the lowest segregation energy by 0.04 eV on average (8% of the mean size, and at most 0.11 eV), and the change in the work of separation by 0.07 eV on average (8% of the mean size, and at most 0.18 eV). Harder searches on other potentials found a form over 0.05 eV lower, in the bulk or at the interface, in none of 20 random cases, and on the faces in 4 of 20. None of those tests had a compound wire or SiO2. ", "lab_check": "Too few measurements could be compared to pass or fail our segregation energies at interfaces. Against the only one, a loosely measured enthalpy at Al's interface with Al₂O₃, r²SCAN bound the guest too weakly, by 57% of the measured size.", "clean_interface": {"method": "r²SCAN", "surface_cells_of_wire_and_partner": [6, 5], "angle_between_their_shortest_lattice_vectors_deg": 19.5, "wire_strain_percent": 0, "partner_principal_strains_percent": [0.2, -1.8], "wire_thickness_A": 15.1, "partner_thickness_A": 9.4, "wire_atoms_in_a_full_layer": 12, "wire_atoms_added_at_the_interface": 0, "wires_outer_layers": [{"atoms": 12, "spacing_from_the_partners_first_layer_A": 2.3}], "pairs_across_the_interface": {"Ru-Ta": {"shortest_A": 2.49, "within_3.79_A": {"pairs_per_nm2": 57.9, "mean_A": 3.06}}}, "work_of_separation_J_m2": 5.22, "work_of_parting_one_layer_within_the_wire_J_m2": 4.83, "found_by": "learned potentials' searches over translations and the number of the wire's atoms, with the lowest forms relaxed in r²SCAN. The orientation and termination were chosen, and the interface was kept sharp."}, "in_the_perfect_crystal": [{"form": "in place of Ru", "r²SCAN": {"site_without_the_guest": {"neighbours": "12 Ru at a mean 2.67 Å", "Voronoi_volume_A3": 13.5}, "guest_to_neighbours_A": {"Ru": [2.71, 2.71, 2.71, 2.71, 2.71, 2.71, 2.76, 2.76, 2.76, 2.76, 2.76, 2.77]}, "guest_Voronoi_volume_A3": 14.5, "largest_move_of_the_host_A": 0.07, "guest_Bader_charge_e": 1.58}}], "at_the_interface": [{"form": "in place of Ru, 3.3 Å from the plane", "such_places_per_nm2": 2.63, "r²SCAN": {"site_without_the_guest": {"neighbours": "12 Ru at a mean 2.67 Å", "Voronoi_volume_A3": 13.5}, "guest_to_neighbours_A": {"Ru": [2.66, 2.66, 2.72, 2.72, 2.73, 2.74, 2.75, 2.75, 2.76, 2.77, 2.79, 2.86]}, "guest_Voronoi_volume_A3": 14.6, "largest_move_of_the_host_A": 0.22, "guest_Bader_charge_e": 1.58, "segregation_energy_eV": -0.29}}, {"form": "in place of Ru, 3.3 Å from the plane", "such_places_per_nm2": 2.63, "r²SCAN": {"site_without_the_guest": {"neighbours": "12 Ru at a mean 2.67 Å", "Voronoi_volume_A3": 13.5}, "guest_to_neighbours_A": {"Ru": [2.67, 2.72, 2.74, 2.74, 2.74, 2.74, 2.76, 2.76, 2.76, 2.76, 2.77, 2.78]}, "guest_Voronoi_volume_A3": 14.6, "largest_move_of_the_host_A": 0.16, "guest_Bader_charge_e": 1.58, "segregation_energy_eV": -0.25}}, {"form": "in place of Ru, 3.3 Å from the plane", "such_places_per_nm2": 2.63, "r²SCAN": {"site_without_the_guest": {"neighbours": "12 Ru at a mean 2.67 Å", "Voronoi_volume_A3": 13.5}, "guest_to_neighbours_A": {"Ru": [2.67, 2.72, 2.73, 2.74, 2.74, 2.75, 2.76, 2.76, 2.76, 2.77, 2.78, 2.78]}, "guest_Voronoi_volume_A3": 14.6, "largest_move_of_the_host_A": 0.19, "guest_Bader_charge_e": 1.58, "segregation_energy_eV": -0.25}}, {"form": "in place of Ru, 3.3 Å from the plane", "such_places_per_nm2": 2.63, "r²SCAN": {"site_without_the_guest": {"neighbours": "12 Ru at a mean 2.67 Å", "Voronoi_volume_A3": 13.5}, "guest_to_neighbours_A": {"Ru": [2.63, 2.73, 2.74, 2.75, 2.75, 2.75, 2.76, 2.76, 2.76, 2.76, 2.78, 2.78]}, "guest_Voronoi_volume_A3": 14.6, "largest_move_of_the_host_A": 0.19, "guest_Bader_charge_e": 1.58, "segregation_energy_eV": -0.24}}, {"form": "in place of Ru, 3.3 Å from the plane (the tightest site)", "such_places_per_nm2": 2.63, "r²SCAN": {"site_without_the_guest": {"neighbours": "12 Ru at a mean 2.67 Å", "Voronoi_volume_A3": 13.4}, "guest_to_neighbours_A": {"Ru": [2.68, 2.7, 2.72, 2.74, 2.74, 2.75, 2.76, 2.76, 2.76, 2.76, 2.78, 2.81]}, "guest_Voronoi_volume_A3": 14.6, "largest_move_of_the_host_A": 0.26, "guest_Bader_charge_e": 1.57, "segregation_energy_eV": -0.02}}, {"form": "in place of Ru, 1.1 Å from the plane (the roomiest site)", "such_places_per_nm2": 2.63, "r²SCAN": {"site_without_the_guest": {"neighbours": "1 Ta at a mean 2.49 Å and 9 Ru at a mean 2.70 Å", "Voronoi_volume_A3": 14.6}, "guest_to_neighbours_A": {"Ru": [2.66, 2.66, 2.69, 2.71, 2.77, 2.81, 2.81, 2.85, 2.86], "Ta": [2.69, 3.27]}, "guest_Voronoi_volume_A3": 15.8, "largest_move_of_the_host_A": 0.17, "guest_Bader_charge_e": 1.43, "segregation_energy_eV": 0.1}}], "lowest_form": {"segregation_energy_eV": {"r²SCAN": -0.29, "PBEsol": -0.3, "RPBE": -0.27}, "agreement": "The methods agree on the sign. In r²SCAN, PBEsol and RPBE the interface binds the guest. They span 0.03 eV, or 10% of the largest."}, "cohesion": {"method": "The cell is parted between its two materials by 13 Å of vacuum, with a dipole correction, and relaxed. The change in the work of separation is the guest's energy on the faces less that in its lowest form at the interface (Rice and Wang's measure), so a positive one strengthens it and a negative one embrittles it. This is ideal brittle parting, with no plasticity, and it matters only as far as the guest gathers there. r²SCAN relaxed 3 of the potential's forms on the faces. The two materials stay joined at the cell's second interface.", "lab_check": "This sort missed its lab check, of the sign of a guest's effect on adhesion. With the guest in the lowest form that counted on either face, r²SCAN (in some cases r²SCAN+rVV10) had the right sign in 12 of 13 cases where it lowers a measured adhesion, and in 6 of 11 where it raises one (3 of 11 before we found values on oxides' faces unsound, and stopped counting them). With the guest kept on the wire's face those were 9 of 13 and 9 of 11. Most of the measurements are loose, and a bare face can be far more reactive than a real one.", "doubts": ["Some of these results are doubtful; see the notes after them."], "with_the_guest_on_the_face_of_the_wire": {"form": "in place of Ru, 0.4 Å beyond the outermost plane of the face of Ru", "r²SCAN": {"site_without_the_guest": {"neighbours": "9 Ru at a mean 2.66 Å"}, "guest_off_that_site_A": 0.39, "guest_to_neighbours_A": {"Ru": [2.8, 2.8, 2.81, 2.81, 2.81, 2.81, 2.88, 2.89, 2.89]}, "largest_move_of_the_host_A": 0.08, "guest_Bader_charge_e": 1.51, "change_in_work_function_eV": -0.24, "segregation_energy_eV": -1.41}, "change_in_work_of_separation_eV_per_guest": {"r²SCAN": -1.12, "PBEsol": -1.2, "RPBE": -0.95}}, "with_the_guest_on_the_face_of_the_other_material": {"form": "added, 2.1 Å beyond the outermost plane of the face of Ta", "r²SCAN": {"guest_to_neighbours_A": {"Ta": [2.71, 2.72, 3.08, 3.08]}, "largest_move_of_the_host_A": 0.08, "guest_Bader_charge_e": 0.49, "change_in_work_function_eV": -1.09}}, "notes_on_the_results": {"doubts": ["The clean Ru parts more easily within itself, so this isn't where the joint would break, and its own atoms may also gain by staying on the other face."]}}, "structure": {"about": "The lowest form at the interface, relaxed in r²SCAN, in Å, from the guest outwards. The interface is normal to z.", "cell": [[-4.056, 7.026, 0.0], [-6.76, -7.026, 0.0], [-0.544, -0.341, 24.447]], "atoms": "Zr 0.00 0.00 0.00; Ru -1.34 -0.73 2.18; Ru -0.06 1.51 2.19; Ru 1.34 -0.78 -2.24; Ru 1.34 -2.37 -0.05; Ru 2.73 0.03 -0.07; Ru 1.31 2.40 -0.09; Ru -1.43 -2.34 -0.07; Ru -0.05 1.60 -2.24; Ru -1.42 -0.78 -2.23; Ru -1.42 2.38 -0.08; Ru -2.79 0.03 -0.08; Ru 1.55 -0.88 2.24; Ru 2.60 1.64 2.02; Ru -0.08 -3.05 2.08; Ru -0.05 -3.08 -2.17; Ru 2.64 1.57 -2.19; Ru -2.80 1.65 2.05; Ru -2.75 1.58 -2.19; Ru -0.05 0.02 -4.31; Ta 0.59 -0.29 4.42; Ru -1.34 3.83 2.08; Ru -3.96 -0.85 2.10; Ru 4.02 -0.76 -2.20; Ru 4.00 2.36 -0.08; Ru 4.11 -0.70 2.06; Ru 1.27 3.96 2.09; Ru -0.06 -4.65 -0.07; Ru -2.71 -3.19 2.10; Ru 1.31 3.93 -2.19; Ru -2.75 -3.11 -2.19; Ru -1.40 3.92 -2.19; Ru -4.09 -0.77 -2.20; Ru -0.06 4.71 -0.07; Ta -2.22 1.02 4.41; Ta -1.78 -1.78 4.39; Ta 0.19 2.54 4.41; Ru 2.66 0.02 -4.35; Ru 1.29 -2.34 -4.35; Ru 1.31 2.36 -4.35; Ru -1.40 -2.34 -4.35; Ru -2.76 0.02 -4.35; Ru -1.41 2.37 -4.35; Ru 2.67 4.69 -0.07; Ta 3.20 1.03 4.37; Ta 1.26 -3.15 4.36; Ta 3.63 -1.75 4.37; Ru -1.40 -5.45 -2.19; Ru -1.43 -5.50 2.06; Ru 4.00 2.36 -4.33; Ru -0.05 -4.66 -4.32; Ta 2.60 3.88 4.36; Ru -0.05 4.70 -4.33; Ta -1.13 -4.52 4.38; Ta -4.79 -0.30 4.38; Ru 1.29 -0.76 -6.48; Ru -0.05 1.58 -6.47; Ru -1.40 -0.77 -6.48; Ta -0.79 0.39 6.76; Ru 5.36 0.02 -4.34; Ru 2.65 4.70 -4.33; Ru 1.35 7.02 -0.10; Ta -0.22 -2.44 6.73; Ru 2.66 1.57 -6.47; Ta 1.68 1.77 6.74; Ru -0.06 -3.11 -6.47; Ta 2.19 -1.02 6.76; Ru -2.75 1.57 -6.46; Ta -3.23 -1.02 6.76; Ta -1.32 3.21 6.75; Ru 4.01 -0.77 -6.49; Ru 1.29 3.92 -6.48; Ru -2.77 -3.10 -6.48; Ru -1.41 3.93 -6.48; Ru -4.12 -0.76 -6.48; Ta -3.74 1.77 6.75; Ta 4.62 0.38 6.73; Ta -2.66 -3.82 6.73; Ta 1.13 4.59 6.73; Ru -1.40 -5.44 -6.47; Ru -0.07 0.03 -8.57; Ru 1.32 2.35 -8.56; Ru 1.27 -2.31 -8.58; Ru 2.65 0.00 -8.58; Ru -1.41 2.37 -8.58; Ru -2.76 0.00 -8.58; Ru -1.43 -2.34 -8.59; Ta 0.73 -0.34 9.08; Ta -1.72 -1.72 9.08; Ta 0.19 2.49 9.08; Ta -2.27 1.09 9.08; Ta 3.15 1.09 9.07; Ta 1.28 -3.14 9.06; Ru -0.03 -4.67 -8.56; Ru 4.00 2.37 -8.58; Ru -0.08 4.69 -8.60; Ru 5.34 0.03 -8.58; Ru 2.62 4.71 -8.59; Ta 2.64 3.89 9.05; Ta -1.16 -4.54 9.07; Ta -4.68 -0.34 9.07; Ta -0.36 5.31 9.07; Ru 1.25 -0.71 -10.72; Ru -0.02 1.67 -10.71; Ru -1.38 -0.82 -10.74; Ru -2.67 1.51 -10.69; Ru 2.74 1.51 -10.69; Ru -0.12 -3.15 -10.71; Ta -0.79 0.32 11.43; Ru 1.24 3.87 -10.71; Ru 2.53 -3.05 -10.75; Ru 4.03 -0.82 -10.74; Ru -4.16 -0.71 -10.72; Ru -2.87 -3.05 -10.75; Ta 1.61 1.84 11.43; Ta -0.16 -2.42 11.44; Ta 2.20 -1.01 11.45; Ta -1.21 3.15 11.40; Ta -3.21 -1.01 11.45; Ru -1.38 -5.36 -10.71; Ta -2.56 -3.87 11.40; Ta 4.62 0.32 11.43; Ta 1.19 4.61 11.44; Ta 0.25 -5.19 11.43"}, "run_times": ["relaxations with the learned potential PET-MAD, which propose the guest's sites, 3 runs (96 to 124 atoms): 101 to 137 s each on 16 vCPUs (AMD EPYC, Intel Xeon).", "r²SCAN relaxation, 12 runs (96 to 124 atoms): 79 to 1,320 s each on 8 vCPUs (AMD EPYC, AMD EPYC 9755, Intel Xeon).", "r²SCAN single point, with a search for lower electronic states, in the DFT code, 2 runs (96 atoms): 659 to 694 s each on 8 vCPUs (AMD EPYC).", "PBEsol stresses of the perfect crystal, for its lattice, in the DFT code (2 atoms): 13 s on 16 vCPUs (AMD EPYC).", "PBEsol single point, with a search for lower electronic states, in the DFT code, 2 runs (96 atoms): 295 to 982 s each on 8 vCPUs (AMD EPYC, Intel Xeon).", "RPBE stresses of the perfect crystal, for its lattice, in the DFT code (2 atoms): 13 s on 16 vCPUs (AMD EPYC).", "RPBE single point, with a search for lower electronic states, in the DFT code, 2 runs (96 atoms): 255 to 483 s each on 8 vCPUs (AMD EPYC).", "r²SCAN single point, with a search for lower electronic states, in the DFT code, 10 runs (124 to 125 atoms): 906 to 1,885 s each on 16 vCPUs (AMD EPYC, Intel Xeon).", "PBEsol single point, with a search for lower electronic states, in the DFT code, 6 runs (124 to 125 atoms): 380 to 2,028 s each on 16 vCPUs (AMD EPYC, AMD EPYC 9755, Intel Xeon).", "RPBE single point, with a search for lower electronic states, in the DFT code, 6 runs (124 to 125 atoms): 409 to 2,377 s each on 16 vCPUs (AMD EPYC, Intel Xeon).", "r²SCAN relaxation, in which at least one calculation stopped for want of memory, 5 runs: 334 to 889 s each on 8 vCPUs (AMD EPYC, Intel Xeon).", "r²SCAN relaxation (124 atoms): 16 s on one H200.", "r²SCAN relaxation, 4 runs (124 to 125 atoms): 352 to 937 s each on 16 vCPUs (AMD EPYC, Intel Xeon).", "r²SCAN single point, with a search for lower electronic states, in the DFT code (124 atoms): 65 s on one H200."]}